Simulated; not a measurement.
{"formula": "C21H48N3NaZn", "space_group": "P1", "property": "relaxed structure and formation energy", "method": {"name": "r²SCAN+rVV10", "program": "dft", "known_error": "On molecular and organic crystals with hydrogen in our tests, none with a Hubbard U, it put 14 formation energies 0.1 eV per atom below their measured enthalpies, and made volumes 5% too small, on average. Its competing phases and elements may have used any of our builds. Put on one zero, their energies agreed within 0.13 meV per atom in nine of ten, but about one magnetic run in fifty ended in another state."}, "notes": ["The hull is built from a list of measured and predicted phases of these elements, in the same method. Most of those were relaxed by a learned potential and then loosely by DFT, which in a few left the potential's cell as it was.", "The formation energy leaves out zero-point energy, which matters with so much hydrogen.", "The cohesive energy is relative to free atoms, and not to free molecules.", "An organic compound can lie far above the hull and still keep, since its bonds change only over high barriers.", "The groups are judged by their atoms' distances, and leave out bonds to metals.", "A label such as C1 counts that element's sites, in the structure's order.", "Our list of phases has no other structure of this formula, so none was compared.", "In a crystal of molecules, the gap in r²SCAN+rVV10 was typically 35 to 45% narrower than by G₀W₀ in our tests."], "structure": {"cell": {"a": 8.084, "b": 9.426, "c": 9.52, "alpha": 61.42, "beta": 78.82, "gamma": 74.48}, "sites": [["Na", "1a", 0.0123, 0.0036, -0.0059], ["Zn", "1a", 0.2472, 0.6098, 0.1367], ["C", "1a", 0.0321, 0.9282, 0.3689], ["C", "1a", 0.118, 0.3389, 0.7725], ["C", "1a", 0.157, 0.7976, 0.3264], ["C", "1a", 0.1682, 0.2854, 0.3873], ["C", "1a", 0.2888, 0.9042, 0.8096], ["C", "1a", 0.3239, 0.8556, 0.2437], ["C", "1a", 0.3274, 0.6353, 0.8104], ["C", "1a", 0.3204, 0.3676, 0.2952], ["C", "1a", 0.3509, 0.7191, 0.9063], ["C", "1a", 0.4361, 0.2612, 0.2195], ["C", "1a", 0.4225, 0.365, 0.4163], ["C", "1a", 0.5431, 0.6895, 0.9215], ["C", "1a", 0.6182, 0.0963, 0.916], ["C", "1a", 0.7895, 0.8182, 0.3523], ["C", "1a", 0.7846, 0.2905, 0.7153], ["C", "1a", 0.7977, 0.0337, 0.7147], ["C", "1a", 0.8079, 0.3758, 0.8086], ["C", "1a", 0.8535, 0.6425, 0.2087], ["C", "1a", 0.8626, 0.8737, 0.4495], ["C", "1a", 0.9256, 0.6932, 0.3102], ["C", "1a", 0.9639, 0.3808, -0.0058], ["N", "1a", 0.0808, 0.7565, 0.2271], ["N", "1a", 0.7804, 0.1151, 0.816], ["N", "1a", 0.9687, 0.306, 0.8894], ["H", "1a", 0.0855, 0.3353, 0.05], ["H", "1a", 0.0921, 0.9532, 0.4464], ["H", "1a", 0.1078, 0.4716, 0.6914], ["H", "1a", 0.0936, 0.2738, 0.3103], ["H", "1a", 0.0797, 0.3547, 0.4457], ["H", "1a", 0.1331, 0.2749, 0.6995], ["H", "1a", 0.1539, 0.9363, 0.782], ["H", "1a", 0.1885, 0.6874, 0.4427], ["H", "1a", 0.1922, 0.6584, 0.7887], ["H", "1a", 0.2342, 0.2954, 0.8358], ["H", "1a", 0.2122, 0.1592, 0.4815], ["H", "1a", 0.3006, 0.9672, 0.1292], ["H", "1a", 0.3051, 0.9735, 0.8698], ["H", "1a", 0.3633, 0.9531, 0.692], ["H", "1a", 0.3697, 0.2533, 0.1342], ["H", "1a", 0.3825, 0.8861, 0.3173], ["H", "1a", 0.3487, 0.4396, 0.4759], ["H", "1a", 0.3727, 0.5013, 0.8717], ["H", "1a", 0.4, 0.6813, 0.6911], ["H", "1a", 0.4177, 0.7612, 0.2183], ["H", "1a", 0.4601, 0.2376, 0.5115], ["H", "1a", 0.4787, 0.1332, 0.3118], ["H", "1a", 0.5527, 0.3084, 0.1553], ["H", "1a", 0.5076, 0.1532, 0.8415], ["H", "1a", 0.5418, 0.4105, 0.3601], ["H", "1a", 0.5693, 0.7552, 0.9808], ["H", "1a", 0.5988, 0.5591, 0.991], ["H", "1a", 0.6155, 0.7329, 0.8022], ["H", "1a", 0.6027, 0.153, 0.9955], ["H", "1a", 0.6159, 0.9658, 0.9902], ["H", "1a", 0.6766, 0.7647, 0.4187], ["H", "1a", 0.665, 0.3575, 0.6532], ["H", "1a", 0.6865, 0.0809, 0.6426], ["H", "1a", 0.7013, 0.3694, 0.9002], ["H", "1a", 0.7443, 0.9256, 0.2407], ["H", "1a", 0.7355, 0.5959, 0.2664], ["H", "1a", 0.7685, 0.9722, 0.4678], ["H", "1a", 0.8065, 0.9011, 0.789], ["H", "1a", 0.8004, 0.508, 0.7254], ["H", "1a", 0.8235, 0.7482, 0.0921], ["H", "1a", 0.8595, 0.3489, 0.0885], ["H", "1a", 0.886, 0.7702, 0.5692], ["H", "1a", 0.8893, 0.2991, 0.6218], ["H", "1a", 0.9138, 0.0541, 0.6332], ["H", "1a", 0.9437, 0.5164, 0.9275], ["H", "1a", 0.9466, 0.546, 0.1863], ["H", "1a", 0.9555, 0.5824, 0.4265], ["H", "1a", 1.0081, 0.0446, 0.2581]], "relaxed_in": "r²SCAN+rVV10", "before_relaxation": {"source": "a measured one from the Crystallography Open Database", "space_group": "P1", "cell": {"a": 8.337, "b": 9.641, "c": 9.702, "alpha": 61.81, "beta": 78.62, "gamma": 73.43}, "sites": [["Na", "1a", 0, 0, 0], ["Zn", "1a", 0.2498, 0.6165, 0.1365], ["C", "1a", 0.0222, 0.914, 0.3799], ["C", "1a", 0.1228, 0.3275, 0.7903], ["C", "1a", 0.1495, 0.7914, 0.3293], ["C", "1a", 0.1871, 0.2926, 0.3812], ["C", "1a", 0.2807, 0.9049, 0.8185], ["C", "1a", 0.3088, 0.8502, 0.254], ["C", "1a", 0.3201, 0.6425, 0.8129], ["C", "1a", 0.3303, 0.3764, 0.2878], ["C", "1a", 0.3463, 0.7228, 0.9093], ["C", "1a", 0.4311, 0.2752, 0.1994], ["C", "1a", 0.4313, 0.3696, 0.408], ["C", "1a", 0.5366, 0.6965, 0.9113], ["C", "1a", 0.6191, 0.1091, 0.8967], ["C", "1a", 0.7943, 0.8102, 0.3523], ["C", "1a", 0.8025, 0.2864, 0.7136], ["C", "1a", 0.8056, 0.0405, 0.709], ["C", "1a", 0.8216, 0.3687, 0.8073], ["C", "1a", 0.8603, 0.6507, 0.1979], ["C", "1a", 0.8612, 0.858, 0.4562], ["C", "1a", 0.93, 0.6932, 0.3045], ["C", "1a", 0.9539, 0.3586, 0.0068], ["N", "1a", 0.0784, 0.7589, 0.2243], ["N", "1a", 0.784, 0.1206, 0.8122], ["N", "1a", 0.9737, 0.2926, 0.8947], ["H", "1a", 0.0534, 0.3111, 0.067], ["H", "1a", 0.0729, 0.9291, 0.4546], ["H", "1a", 0.1069, 0.4443, 0.7251], ["H", "1a", 0.1125, 0.3031, 0.3087], ["H", "1a", 0.1237, 0.3428, 0.4487], ["H", "1a", 0.1425, 0.2732, 0.7229], ["H", "1a", 0.1637, 0.9269, 0.797], ["H", "1a", 0.1784, 0.6877, 0.4257], ["H", "1a", 0.2, 0.6634, 0.8023], ["H", "1a", 0.2196, 0.2888, 0.8523], ["H", "1a", 0.2333, 0.178, 0.446], ["H", "1a", 0.285, 0.9481, 0.1554], ["H", "1a", 0.2872, 0.9582, 0.8812], ["H", "1a", 0.349, 0.9462, 0.7194], ["H", "1a", 0.3531, 0.2548, 0.1511], ["H", "1a", 0.3526, 0.8743, 0.3249], ["H", "1a", 0.3626, 0.4363, 0.4586], ["H", "1a", 0.3652, 0.5258, 0.8665], ["H", "1a", 0.3786, 0.6872, 0.7086], ["H", "1a", 0.3922, 0.7664, 0.2326], ["H", "1a", 0.4632, 0.2577, 0.4875], ["H", "1a", 0.4945, 0.1721, 0.2737], ["H", "1a", 0.509, 0.335, 0.1178], ["H", "1a", 0.532, 0.1697, 0.822], ["H", "1a", 0.5327, 0.4103, 0.3547], ["H", "1a", 0.5587, 0.7608, 0.9562], ["H", "1a", 0.584, 0.582, 0.9751], ["H", "1a", 0.5884, 0.73, 0.804], ["H", "1a", 0.603, 0.1542, 0.9715], ["H", "1a", 0.6117, 0.9956, 0.9534], ["H", "1a", 0.6986, 0.759, 0.4099], ["H", "1a", 0.7029, 0.3491, 0.6521], ["H", "1a", 0.7077, 0.0844, 0.6472], ["H", "1a", 0.7221, 0.3682, 0.8824], ["H", "1a", 0.7531, 0.9082, 0.2571], ["H", "1a", 0.7619, 0.6052, 0.2522], ["H", "1a", 0.7765, 0.9458, 0.4722], ["H", "1a", 0.8163, 0.9241, 0.7735], ["H", "1a", 0.8243, 0.4827, 0.7349], ["H", "1a", 0.828, 0.7483, 0.1012], ["H", "1a", 0.8543, 0.333, 0.0784], ["H", "1a", 0.8821, 0.7644, 0.5599], ["H", "1a", 0.9022, 0.2862, 0.6388], ["H", "1a", 0.9069, 0.0601, 0.6383], ["H", "1a", 0.9407, 0.476, 0.9501], ["H", "1a", 0.9466, 0.5713, 0.1723], ["H", "1a", 0.9646, 0.5919, 0.4014], ["H", "1a", 0.9967, 0.0195, 0.2868]]}}, "values": {"formation_energy_eV_per_atom": -0.143, "energy_above_hull_meV_per_atom": 105, "cohesive_energy_eV_per_atom": 4.08, "band_gap_eV": 3.15, "gap_is_direct": true, "least_direct_gap_eV": 3.15, "density_g_per_cm3": 1.17, "volume_Å3_per_atom": 8.27, "magnetic_order": "none", "covalent_groups_of_non_metals_per_formula_unit": {"C7H14N": 1, "C6H16N2": 1, "C4H9": 2}, "dimensions_of_bonding": 0, "is_polar": true, "nearest_neighbours_Å": {"C–H": 1.09, "C–N": 1.46, "C–C": 1.52, "Zn–N": 2.04, "Na–N": 2.34}, "neighbours": {"Na": "3 N (1 at 2.34, 1 at 2.44 and 1 at 2.47 Å) and 1 C at 2.81 Å [NaN₃C, with angles of 76 to 141°; 3 more C at 3.08 to 3.16 Å]", "Zn": "1 N at 2.04 Å and 2 C at 2.04 Å [ZnNC₂ trigonal plane]", "C1, C14 and C19": "2 H at 1.09 to 1.10 Å (106 to 107° apart) and 2 C at 1.52 to 1.53 Å (C–C–C 111°)", "C2, C13, C16 and C21": "3 H at 1.09 to 1.10 Å and 1 N at 1.46 Å", "C3 and C20": "1 H at 1.11 Å, 1 N at 1.46 Å and 2 C at 1.52 to 1.53 Å", "C4, C6, C7, C10, C11, C12 and C18": "3 H at 1.09 to 1.11 Å and 1 C at 1.52 to 1.53 Å", "C5": "3 H (2 at 1.10 and 1 at 1.11 Å), 1 C at 1.52 Å and 1 Na at 2.81 Å", "C8 and C9": "3 C at 1.52 to 1.53 Å and 1 Zn at 2.04 Å", "C15 and C17": "2 H at 1.09 to 1.10 Å (106° apart), 1 N at 1.47 Å and 1 C at 1.52 Å (N–C–C 113 to 114°)", "N1": "2 C at 1.46 Å (111° apart), 1 Zn at 2.04 Å and 1 Na at 2.34 Å", "N2 and N3": "3 C at 1.46 to 1.47 Å and 1 Na at 2.44 to 2.47 Å", "H1, H2, H3, H4, H5, H6, H7, H8, H9, H10, H11, H12, H13, H14, H15, H16, H17, H18, H19, H20, H21, H22, H23, H24, H25, H26, H27, H28, H29, H30, H31, H32, H33, H34, H35, H36, H37, H38, H39, H40, H41, H42, H43, H44, H45, H46, H47 and H48": "1 C at 1.09 to 1.11 Å"}, "shortest_distances_of_other_pairs_Å": {"Na–Zn": 3.41}, "lowest_mixture_of_other_formulas": [{"formula": "CH4", "space_group": "I-43m", "share_of_atoms": 0.743, "formation_energy_eV_per_atom": -0.258, "structure_is_from": "the Materials Project"}, {"formula": "C", "share_of_atoms": 0.128}, {"formula": "Zn(NH2)2", "space_group": "I4_1/acd", "share_of_atoms": 0.095, "formation_energy_eV_per_atom": -0.384, "structure_is_from": "the Materials Project"}, {"formula": "Na2CN2", "space_group": "C2/m", "share_of_atoms": 0.034, "formation_energy_eV_per_atom": -0.607, "structure_is_from": "the Materials Project"}], "energy_above_that_mixture_meV_per_atom": 105}, "measured": ["Measured at 123 K: a = 8.337 Å, b = 9.641 Å, c = 9.702 Å, α = 61.81°, β = 78.62° and γ = 73.43° (Campbell et al., Dalton transactions, 2010; COD 7024087). The relaxed volume is 6.8% smaller. In the measured cell, the relaxed fractional coordinates put every atom but H within 0.23 Å of its measured place, and every H within 0.50 Å. A measured place of H is often rough, above all where it was found with X-rays, which hardly see H and put it too near the atom that it is bonded to."], "notes_on_the_results": {"notes": ["DFT reaches this structure both by itself and after a learned potential has taken the relaxation's first steps. No distortion of lower symmetry was looked for, except any that an order of spins or orbitals brings, so the crystal may be unstable against one.", "Its volume ends 7% smaller than in the measured structure from which it began. The calculation leaves out thermal and zero-point expansion.", "The strongest bonds, judged by their lengths, form separate NaZnC₂₁N₃H₄₈ groups, and the shortest contact between those is H–H at 2.01 Å. Between atoms other than H it is C–C at 3.41 Å.", "The formation energy is relative to bcc Na, hcp Zn, graphite, N₂ molecules and H₂ molecules.", "No moments survive from a start with parallel spins.", "The band gap is direct, at Γ. The valence bands are as high at the zone-boundary point k = (0.5, 0, 0), to within 0.01 eV. Here k is in the reciprocal axes of the conventional cell."]}, "run_times": {"relaxation_and_ground_state": ["The learned potential PET-MAD, first guess at the structure, which DFT may not use (74 atoms): 52 s on 4 vCPUs (Intel Xeon).", "r²SCAN+rVV10 single point, 2 runs (74 atoms, 18 k-points, spin-polarised): 22 to 23 s each on 16 vCPUs (AMD EPYC).", "r²SCAN+rVV10 relaxation, 3 runs (74 atoms): from 30 s (12 k-points, 9 steps) to 58 s (18 k-points, 12 steps) on 16 vCPUs, summing to 2.0 min.", "r²SCAN+rVV10 single point with band energies, 2 runs (74 atoms, 18 k-points): 29 s (bands at 30 k-points) and 61 s (bands at 96 k-points) on 16 vCPUs (AMD EPYC).", "Together these used 72 vCPU-minutes."]}}